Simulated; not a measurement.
{"formula": "C24H24FeN6O2S2", "space_group": "P-1", "property": "Bader charges", "method": {"name": "r²SCAN+rVV10, with Bader's analysis of the density", "program": "our DFT code", "known_error": "In our tests on over 100 crystals, our DFT code's and VASP's mean charges of an element differed by 0.01 e in the median, and by about 0.3 e at most, in perchlorates, where our DFT code's match a calculation with all the electrons."}, "notes": ["Sites are numbered by element in the order of the structure's list, and are given only where an element's atoms differ by 0.05 e or more.", "A Bader charge is not an oxidation state: in a salt it's usually smaller, and in an alloy it also counts how the atoms share the space.", "Our own script averages the atoms' charges, and gives any maximum of the density on a bond between two like atoms of a non-metal or metalloid to those atoms.", "The remaining notes are on the crystal's structure and ground state.", "Without a U, the gap in r²SCAN+rVV10 of a compound with moments on an open d shell can be several times too narrow.", "r²SCAN+rVV10 can choose the wrong magnetic order, or give one to a crystal that really has none."], "caution": "The crystal's structure or ground state is in some doubt; see the notes after the results.", "values": {"mean_charges_e": {"N": -1.37, "H": 0.12, "Fe": 1.54, "C": 0.25, "O": -1.22, "S": 0.2}, "charges_of_unlike_sites_e": {"N1": -1.34, "N2": -1.33, "N3": -1.46, "H1": 0.63, "H2": 0.09, "H3": 0.1, "H4": 0.07, "H5": 0.09, "H6": 0.09, "H7": 0.04, "H8": 0.08, "H9": 0.02, "H10": 0.03, "H11": 0.09, "H12": 0.06, "C1": 0.55, "C2": 0.53, "C3": 0.54, "C4": 0.0, "C5": -0.01, "C6": 0.48, "C7": 0.0, "C8": -0.03, "C9": 0.52, "C10": 0.48, "C11": -0.04, "C12": -0.02}, "mean_basin_volumes_Å3": {"N": 15.4, "H": 5.6, "Fe": 9.5, "C": 10.3, "O": 13.9, "S": 29.8}}, "structure": {"cell": {"a": 7.671, "b": 8.907, "c": 9.193, "alpha": 100.9, "beta": 94.89, "gamma": 110.02}, "sites": [["N", "2i", 0.0824, 0.3819, 0.7696], ["N", "2i", 0.1752, 0.2334, 0.1633], ["N", "2i", 0.198, 0.0433, 0.8576], ["H", "2i", 0.0366, 0.7691, 0.1529], ["H", "2i", 0.0664, 0.1728, 0.3496], ["H", "2i", 0.0539, 0.2206, 0.5706], ["H", "2i", 0.1236, 0.5608, 0.9628], ["H", "2i", 0.299, 0.7919, 0.8546], ["H", "2i", 0.2958, 0.3154, -0.0119], ["H", "2i", 0.3279, 0.8276, 0.2402], ["H", "2i", 0.3573, 0.7336, 0.5943], ["H", "2i", 0.3372, 0.0323, 0.2602], ["H", "2i", 0.4022, 0.9347, 0.0983], ["H", "2i", 0.436, 0.6755, 0.4022], ["H", "2i", 0.4686, 0.6039, 0.1377], ["Fe", "1a", 0, 0, 0], ["C", "2i", 0.113, 0.3492, 0.6282], ["C", "2i", 0.1504, 0.538, 0.8483], ["C", "2i", 0.1571, 0.2724, 0.3079], ["C", "2i", 0.2137, 0.4701, 0.5575], ["C", "2i", 0.2505, 0.6669, 0.7885], ["C", "2i", 0.2384, 0.0392, 0.7361], ["C", "2i", 0.2444, 0.4302, 0.4008], ["C", "2i", 0.2823, 0.6325, 0.642], ["C", "2i", 0.2856, 0.3522, 0.1052], ["C", "2i", 0.3059, 0.9155, 0.1797], ["C", "2i", 0.3599, 0.5511, 0.3374], ["C", "2i", 0.3801, 0.5113, 0.1886], ["O", "2i", 0.1173, 0.8536, 0.1026], ["S", "2i", 0.2915, 0.0269, 0.5688]], "relaxed_in": "r²SCAN+rVV10", "starting_structure": "a measured one from the Crystallography Open Database"}, "ground_state": {"method": "r²SCAN+rVV10", "program": "our DFT code", "energy_above_hull_meV_per_atom": 222, "magnetic_order": "ferromagnetic", "kind_of_order_is_decided_in_this_method": false}, "notes_on_the_results": {"notes": ["The remaining notes are on the crystal's structure and ground state.", "Its volume ends 8% smaller and its cell's a ends 8% shorter than in the measured structure from which it began. The calculation leaves out thermal and zero-point expansion.", "The magnetic order is undecided, since the lowest states are too close to rank with confidence. The spins lie 7.7 Å or more apart and hardly couple, so they would be paramagnetic at all but the lowest temperatures."]}, "run_times": {"this_property": ["Our DFT code, r²SCAN+rVV10 single point with Bader charges, with its SCF unconverged (59 atoms, 80 k-points, spin-polarised): 12 min on 16 vCPUs (Intel Xeon).", "Our DFT code, r²SCAN+rVV10 single point with Bader charges (59 atoms, 80 k-points, spin-polarised): 10 min on 32 vCPUs (Intel Xeon).", "Together these used 8.7 vCPU-hours."]}}